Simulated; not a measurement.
{"series": "PtSe₂ on one layer, parallel, on a common lattice", "what_changes": "the lower layer", "about": "These values are gathered from the members' own records, and the series may have further members that aren't given here. A pair of members is compared in the methods that have both. The methods disagree on it if two put it in opposite orders, each by more than any stated margin, and it's otherwise too close to tell if one is within that margin. Signs are counted likewise. A percentage is null where the mean size is within the margin. Agreement between methods doesn't show that they're right.", "quantities": [{"quantity": "the size of the change in the potential's step between the two hollow stackings, in mV", "methods_and_checks": ["Plane-wave PAW DFT in VASP, for free-standing layers with static nuclei, each in its method's own structure. Any values in HSE06 or the RPA are instead single points on the r²SCAN+rVV10 structures. Each layer's type of structure is assumed, and it may never have been made in that form. r²SCAN+rVV10's steps are 10% off measured ones in bilayers and 20% in thicker stacks, for BN and dichalcogenides. It puts MoS₂'s above those of WS₂, MoSe₂ and WSe₂, where the one study of all four puts it lowest. Barriers, binding energies and gaps weren't checked against measurements, and the one wall's width that was is 51% too large. "], "members": [{"member": "GaSe", "r²SCAN+rVV10": 104.2, "LDA": 166.7, "HSE06-D3(BJ)": 97.4}, {"member": "HfSe₂", "r²SCAN+rVV10": 33.9, "LDA": 72.1, "HSE06-D3(BJ)": 42.8}, {"member": "HfS₂", "r²SCAN+rVV10": 58.3, "LDA": 107.5, "HSE06-D3(BJ)": 68.4}, {"member": "SnS₂", "r²SCAN+rVV10": 81.5, "LDA": 90.6, "HSE06-D3(BJ)": 78.2}, {"member": "ZrS₂", "r²SCAN+rVV10": 50.7, "LDA": 105.8, "HSE06-D3(BJ)": 65.5}], "agreement": {"margin": 1.0, "all methods": {"on_each_member's_sign": {"agree": 5, "disagree": 0}, "on_each_pair's_order": {"agree": 8, "disagree": 2}}, "LDA against r²SCAN+rVV10": {"on_each_member's_sign": {"agree": 5, "disagree": 0}, "on_each_pair's_order": {"agree": 8, "disagree": 2}, "mean_difference": 42.8, "mean_absolute_difference_as_percent_of_the_mean_size": 65.2, "mean_absolute_difference_in_changes_between_members_as_percent_of_their_mean_size": 72.2}, "HSE06-D3(BJ) against r²SCAN+rVV10": {"on_each_member's_sign": {"agree": 5, "disagree": 0}, "on_each_pair's_order": {"agree": 10, "disagree": 0}, "mean_difference": 4.74, "mean_absolute_difference_as_percent_of_the_mean_size": 13.4, "mean_absolute_difference_in_changes_between_members_as_percent_of_their_mean_size": 33.0}}}, {"quantity": "the barrier to sliding out of the lower hollow, in meV per cell"}, {"quantity": "the binding energy, in meV/Å²"}, {"quantity": "the spacing in the lower hollow, in Å", "methods_and_checks": ["Plane-wave PAW DFT in VASP, for free-standing layers with static nuclei, each in its method's own structure. Any values in HSE06 or the RPA are instead single points on the r²SCAN+rVV10 structures. Each layer's type of structure is assumed, and it may never have been made in that form. r²SCAN+rVV10's steps are 10% off measured ones in bilayers and 20% in thicker stacks, for BN and dichalcogenides. It puts MoS₂'s above those of WS₂, MoSe₂ and WSe₂, where the one study of all four puts it lowest. Barriers, binding energies and gaps weren't checked against measurements, and the one wall's width that was is 51% too large. "], "members": [{"member": "GaSe", "r²SCAN+rVV10": 3.179, "LDA": 2.926}, {"member": "HfSe₂", "r²SCAN+rVV10": 3.037, "LDA": 2.724}, {"member": "HfS₂", "r²SCAN+rVV10": 3.054, "LDA": 2.774}, {"member": "PtSe₂", "note": "In LDA a gap is under 0.15 eV, or closed. So small a gap is rough, since the k-mesh and the smearing can move it by a few hundredths of an eV or more. Its own record lists a doubt.", "r²SCAN+rVV10": 2.856, "LDA": 2.332}, {"member": "SnS₂", "r²SCAN+rVV10": 3.058, "LDA": 2.553}, {"member": "ZrS₂", "r²SCAN+rVV10": 3.002, "LDA": 2.704}], "agreement": {"margin": 0.005, "all methods": {"on_each_member's_sign": {"agree": 6, "disagree": 0}, "on_each_pair's_order": {"agree": 12, "disagree": 2, "too_close_to_tell": 1}}, "LDA against r²SCAN+rVV10": {"on_each_member's_sign": {"agree": 6, "disagree": 0}, "on_each_pair's_order": {"agree": 12, "disagree": 2, "too_close_to_tell": 1}, "mean_difference": -0.362, "mean_absolute_difference_as_percent_of_the_mean_size": 11.9, "mean_absolute_difference_in_changes_between_members_as_percent_of_their_mean_size": 113.6}}}, {"quantity": "the gap in the hollow that is lower in r²SCAN+rVV10, in eV", "methods_and_checks": ["Plane-wave PAW DFT in VASP, for free-standing layers with static nuclei, each in its method's own structure. Any values in HSE06 or the RPA are instead single points on the r²SCAN+rVV10 structures. Each layer's type of structure is assumed, and it may never have been made in that form. r²SCAN+rVV10's steps are 10% off measured ones in bilayers and 20% in thicker stacks, for BN and dichalcogenides. It puts MoS₂'s above those of WS₂, MoSe₂ and WSe₂, where the one study of all four puts it lowest. Barriers, binding energies and gaps weren't checked against measurements, and the one wall's width that was is 51% too large. "], "members": [{"member": "GaSe", "r²SCAN+rVV10": 1.329, "LDA": 1.031, "HSE06": 1.74}, {"member": "HfSe₂", "r²SCAN+rVV10": 0.78, "LDA": 0.224, "HSE06": 1.125}, {"member": "HfS₂", "r²SCAN+rVV10": 0.768, "LDA": 0.305, "HSE06": 1.052}, {"member": "PtSe₂", "note": "In LDA a gap is under 0.15 eV, or closed. So small a gap is rough, since the k-mesh and the smearing can move it by a few hundredths of an eV or more. Its own record lists a doubt.", "r²SCAN+rVV10": 0.715, "LDA": 0.133, "HSE06": 1.073}, {"member": "SnS₂", "r²SCAN+rVV10": 0.73, "LDA": 0.371, "HSE06": 1.077}, {"member": "ZrS₂", "r²SCAN+rVV10": 0.656, "LDA": 0.21, "HSE06": 0.957}]}]}